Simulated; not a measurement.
{"material": "amorphous Sm₀.₉Ta₀.₁O₁.₆ on GaN", "family": "amorphous insulators on GaN and silicon carbide", "design": {"channel": "GaN", "host": "Sm", "guest": "Ta", "share": 0.1, "nitrogen": 0}, "what": "one periodic stack of amorphous Sm₀.₉Ta₀.₁O₁.₆ and GaN(0001), with two interfaces", "formula": "Ga120Sm36Ta4H18N120O73", "method": "Quenched from the melt with the learned potential PET-MAD, and partly relaxed in r²SCAN (our DFT code) with the channel's inner planes held. The barriers use this stack's line-up, HSE06 edges for the channel, and dielectric-dependent PBE0 edges for the vibrating glass. The channel is two mirrored halves, whose backs are capped with hydrogen and face each other across a gap.", "check_against_measurements": {"summary": "Barriers for holes were compared with 18 photoemission values from three groups, mostly of simple oxides on GaN. A change of insulator within one group's values was 0.63 eV off, against 1.03 eV for predicting no change, but among the metal oxides alone it was hardly better than predicting no change. Barriers for electrons failed the same check (1.6 eV off, no better than no change), and oxynitrides, the interface's own dipole and the other properties are unchecked.", "properties": {"barrier for holes": {"bar": "missed, with an error in a change of 0.63 eV, where 0.5 was allowed and predicting no change gives 1.03", "least_change_taken_as_resolved": "0.65 eV"}}, "failed": {"barrier for electrons": "an error in a change of 1.63 eV, against a bar of 0.50 and 1.60 for predicting no change"}}, "known_limit": "Against 12 measured cases on GaN and SiC, ten of this method's conduction edges were within about 0.8 eV, as often high as low. MgO's was about 3 eV too low, and that of an oxide of Al and Ti 1.5 eV too high. So a change in the barrier for electrons between insulators was no better than predicting none. Where our DFT code holds a lanthanide's 4f shell in the core, it uses pslibrary's PAW files with an added f projector. That projector was set by agreement with VASP, so a repeat in VASP isn't wholly independent.", "caveats": ["The learned potential treated Sm as Y. DFT has Sm with its 4f shell in the core, so the edges leave out any 4f levels.", "By our own rule, a cell is partly crystallised if its cations' strongest Bragg peak is over half a perfect crystal's. Glassy ones have 0.15 to 0.4 of it, and some lie between.", "The hybrid's gaps of these glasses can miss those of real films by about 2 eV either way. Silica's is 9.9 eV against a measured 8.9 (Afanas'ev and Stesmans, 2000), and MgO's barriers on GaN are 2.3 eV for holes and 0.1 for electrons, against a measured 1.2 and 2.8 (Supardan and colleagues, 2019)."], "quench_ps": 13.8, "partly_crystallised": false, "strongest_bragg_peak_of_the_cations": 0.385, "barriers_ev": {"electrons": 0.692, "holes": 1.513}, "r2scan_gap_at_one_k_point_ev": 2.39, "largest_force_left_ev_angstrom": 0.271, "structure_from_learned_potential": {"lattice_angstrom": [[9.567, 5.524, 0.0], [-9.567, 5.524, 0.0], [0.0, 0.0, 45.539]], "sites_fractional": [["Ga", 0.0038, 0.4988, 0.6162], ["Ga", 0.1699, 0.8328, 0.6168], ["Ga", 0.0004, 0.999, 0.6173], ["Ga", 0.1618, 0.3264, 0.6175], ["Ga", 0.332, 0.6653, 0.617], ["Ga", 0.3328, 0.1678, 0.6152], ["Ga", 0.5003, 0.5061, 0.615], ["Ga", 0.6645, 0.8374, 0.614], ["Ga", 0.4996, 0.0036, 0.6157], ["Ga", 0.6661, 0.3367, 0.6181], ["Ga", 0.8343, 0.6708, 0.6144], ["Ga", 0.8327, 0.1684, 0.6165], ["N", 0.1673, 0.6664, 0.6018], ["N", 0.333, 0.0015, 0.6015], ["N", 0.1647, 0.1648, 0.6017], ["N", 0.3292, 0.4969, 0.6027], ["N", 0.4962, 0.8338, 0.6017], ["N", 0.5017, 0.3381, 0.6026], ["N", 0.6678, 0.6699, 0.601], ["N", 0.8348, 0.0019, 0.6022], ["N", 0.6672, 0.1718, 0.6024], ["N", 0.8342, 0.5017, 0.6033], ["N", 0.0025, 0.834, 0.6023], ["N", 0.9995, 0.3316, 0.6018], ["Ga", 0.1669, 0.6669, 0.5594], ["Ga", 0.3331, 0.9999, 0.5591], ["Ga", 0.1661, 0.1665, 0.5593], ["Ga", 0.332, 0.4993, 0.5596], ["Ga", 0.4987, 0.8331, 0.5591], ["Ga", 0.5006, 0.3337, 0.5594], ["Ga", 0.6669, 0.667, 0.5585], ["Ga", 0.8344, 0.0008, 0.5593], ["Ga", 0.667, 0.1676, 0.5595], ["Ga", 0.8334, 0.4996, 0.5597], ["Ga", 0.0012, 0.8342, 0.5594], ["Ga", 0.0001, 0.3329, 0.5593], ["N", 0.0, 0.5, 0.545], ["N", 0.1667, 0.8333, 0.545], ["N", 0.0, 0.0, 0.545], ["N", 0.1667, 0.3333, 0.545], ["N", 0.3333, 0.6667, 0.545], ["N", 0.3333, 0.1667, 0.545], ["N", 0.5, 0.5, 0.545], ["N", 0.6667, 0.8333, 0.545], ["N", 0.5, 0.0, 0.545], ["N", 0.6667, 0.3333, 0.545], ["N", 0.8333, 0.6667, 0.545], ["N", 0.8333, 0.1667, 0.545], ["Ga", 0.0, 0.5, 0.5021], ["Ga", 0.1667, 0.8333, 0.5021], ["Ga", 0.0, 0.0, 0.5021], ["Ga", 0.1667, 0.3333, 0.5021], ["Ga", 0.3333, 0.6667, 0.5021], ["Ga", 0.3333, 0.1667, 0.5021], ["Ga", 0.5, 0.5, 0.5021], ["Ga", 0.6667, 0.8333, 0.5021], ["Ga", 0.5, 0.0, 0.5021], ["Ga", 0.6667, 0.3333, 0.5021], ["Ga", 0.8333, 0.6667, 0.5021], ["Ga", 0.8333, 0.1667, 0.5021], ["N", 0.1667, 0.6667, 0.488], ["N", 0.3333, 1.0, 0.488], ["N", 0.1667, 0.1667, 0.488], ["N", 0.3333, 0.5, 0.488], ["N", 0.5, 0.8333, 0.488], ["N", 0.5, 0.3333, 0.488], ["N", 0.6667, 0.6667, 0.488], ["N", 0.8333, 1.0, 0.488], ["N", 0.6667, 0.1667, 0.488], ["N", 0.8333, 0.5, 0.488], ["N", 0.0, 0.8333, 0.488], ["N", 1.0, 0.3333, 0.488], ["Ga", 0.1667, 0.6667, 0.445], ["Ga", 0.3333, 1.0, 0.445], ["Ga", 0.1667, 0.1667, 0.445], ["Ga", 0.3333, 0.5, 0.445], ["Ga", 0.5, 0.8333, 0.445], ["Ga", 0.5, 0.3333, 0.445], ["Ga", 0.6667, 0.6667, 0.445], ["Ga", 0.8333, 1.0, 0.445], ["Ga", 0.6667, 0.1667, 0.445], ["Ga", 0.8333, 0.5, 0.445], ["Ga", 0.0, 0.8333, 0.445], ["Ga", 1.0, 0.3333, 0.445], ["N", 0.0, 0.5, 0.431], ["N", 0.1667, 0.8333, 0.431], ["N", 0.0, 0.0, 0.431], ["N", 0.1667, 0.3333, 0.431], ["N", 0.3333, 0.6667, 0.431], ["N", 0.3333, 0.1667, 0.431], ["N", 0.5, 0.5, 0.431], ["N", 0.6667, 0.8333, 0.431], ["N", 0.5, 0.0, 0.431], ["N", 0.6667, 0.3333, 0.431], ["N", 0.8333, 0.6667, 0.431], ["N", 0.8333, 0.1667, 0.431], ["Ga", 0.0, 0.5, 0.388], ["Ga", 0.1667, 0.8333, 0.388], ["Ga", 0.0, 0.0, 0.388], ["Ga", 0.1667, 0.3333, 0.388], ["Ga", 0.3333, 0.6667, 0.388], ["Ga", 0.3333, 0.1667, 0.388], ["Ga", 0.5, 0.5, 0.388], ["Ga", 0.6667, 0.8333, 0.388], ["Ga", 0.5, 0.0, 0.388], ["Ga", 0.6667, 0.3333, 0.388], ["Ga", 0.8333, 0.6667, 0.388], ["Ga", 0.8333, 0.1667, 0.388], ["N", 0.1667, 0.6667, 0.3739], ["N", 0.3333, 1.0, 0.3739], ["N", 0.1667, 0.1667, 0.3739], ["N", 0.3333, 0.5, 0.3739], ["N", 0.5, 0.8333, 0.3739], ["N", 0.5, 0.3333, 0.3739], ["N", 0.6667, 0.6667, 0.3739], ["N", 0.8333, 1.0, 0.3739], ["N", 0.6667, 0.1667, 0.3739], ["N", 0.8333, 0.5, 0.3739], ["N", 0.0, 0.8333, 0.3739], ["N", 1.0, 0.3333, 0.3739], ["H", 0.3333, 1.0, 0.3515], ["H", 0.1667, 0.1667, 0.3515], ["H", 0.3333, 0.5, 0.3515], ["H", 0.5, 0.8333, 0.3515], ["H", 0.6667, 0.6667, 0.3515], ["H", 0.6667, 0.1667, 0.3515], ["H", 0.8333, 0.5, 0.3515], ["H", 0.0, 0.8333, 0.3515], ["H", 1.0, 0.3333, 0.3515], ["Ga", 0.0059, 0.5036, 0.0015], ["Ga", 0.1707, 0.8364, 0.0008], ["Ga", 0.9966, 0.0052, 0.9995], ["Ga", 0.1634, 0.3336, 0.0015], ["Ga", 0.3388, 0.6655, 0.0002], ["Ga", 0.3256, 0.1666, 0.9985], ["Ga", 0.5047, 0.5009, 0.9979], ["Ga", 0.6658, 0.839, 0.9987], ["Ga", 0.4964, 0.0135, 0.0], ["Ga", 0.6744, 0.3386, 0.0], ["Ga", 0.8413, 0.6694, 0.9992], ["Ga", 0.826, 0.1662, 0.0013], ["N", 0.1725, 0.6696, 0.0145], ["N", 0.3297, 0.0051, 0.015], ["N", 0.1627, 0.1673, 0.0148], ["N", 0.3376, 0.4982, 0.0142], ["N", 0.5, 0.8414, 0.0129], ["N", 0.5021, 0.3335, 0.0123], ["N", 0.6708, 0.6706, 0.012], ["N", 0.8303, 0.0007, 0.0146], ["N", 0.6652, 0.1722, 0.0155], ["N", 0.8381, 0.5045, 0.0145], ["N", 0.0018, 0.8382, 0.0133], ["N", 0.9958, 0.3333, 0.0148], ["Ga", 0.1679, 0.6673, 0.0571], ["Ga", 0.3332, 0.0011, 0.0572], ["Ga", 0.1664, 0.1663, 0.057], ["Ga", 0.3344, 0.4996, 0.0569], ["Ga", 0.5004, 0.835, 0.0562], ["Ga", 0.5, 0.3331, 0.0559], ["Ga", 0.6671, 0.6671, 0.0559], ["Ga", 0.833, 0.9997, 0.057], ["Ga", 0.6665, 0.1675, 0.0575], ["Ga", 0.8336, 0.5004, 0.0572], ["Ga", 0.0002, 0.8343, 0.0565], ["Ga", 0.9993, 0.333, 0.0573], ["N", 0.0, 0.5, 0.0711], ["N", 0.1667, 0.8333, 0.0711], ["N", 0.0, 0.0, 0.0711], ["N", 0.1667, 0.3333, 0.0711], ["N", 0.3333, 0.6667, 0.0711], ["N", 0.3333, 0.1667, 0.0711], ["N", 0.5, 0.5, 0.0711], ["N", 0.6667, 0.8333, 0.0711], ["N", 0.5, 0.0, 0.0711], ["N", 0.6667, 0.3333, 0.0711], ["N", 0.8333, 0.6667, 0.0711], ["N", 0.8333, 0.1667, 0.0711], ["Ga", 0.0, 0.5, 0.1141], ["Ga", 0.1667, 0.8333, 0.1141], ["Ga", 0.0, 0.0, 0.1141], ["Ga", 0.1667, 0.3333, 0.1141], ["Ga", 0.3333, 0.6667, 0.1141], ["Ga", 0.3333, 0.1667, 0.1141], ["Ga", 0.5, 0.5, 0.1141], ["Ga", 0.6667, 0.8333, 0.1141], ["Ga", 0.5, 0.0, 0.1141], ["Ga", 0.6667, 0.3333, 0.1141], ["Ga", 0.8333, 0.6667, 0.1141], ["Ga", 0.8333, 0.1667, 0.1141], ["N", 0.1667, 0.6667, 0.1281], ["N", 0.3333, 1.0, 0.1281], ["N", 0.1667, 0.1667, 0.1281], ["N", 0.3333, 0.5, 0.1281], ["N", 0.5, 0.8333, 0.1281], ["N", 0.5, 0.3333, 0.1281], ["N", 0.6667, 0.6667, 0.1281], ["N", 0.8333, 1.0, 0.1281], ["N", 0.6667, 0.1667, 0.1281], ["N", 0.8333, 0.5, 0.1281], ["N", 0.0, 0.8333, 0.1281], ["N", 1.0, 0.3333, 0.1281], ["Ga", 0.1667, 0.6667, 0.1711], ["Ga", 0.3333, 1.0, 0.1711], ["Ga", 0.1667, 0.1667, 0.1711], ["Ga", 0.3333, 0.5, 0.1711], ["Ga", 0.5, 0.8333, 0.1711], ["Ga", 0.5, 0.3333, 0.1711], ["Ga", 0.6667, 0.6667, 0.1711], ["Ga", 0.8333, 1.0, 0.1711], ["Ga", 0.6667, 0.1667, 0.1711], ["Ga", 0.8333, 0.5, 0.1711], ["Ga", 0.0, 0.8333, 0.1711], ["Ga", 1.0, 0.3333, 0.1711], ["N", 0.0, 0.5, 0.1852], ["N", 0.1667, 0.8333, 0.1852], ["N", 0.0, 0.0, 0.1852], ["N", 0.1667, 0.3333, 0.1852], ["N", 0.3333, 0.6667, 0.1852], ["N", 0.3333, 0.1667, 0.1852], ["N", 0.5, 0.5, 0.1852], ["N", 0.6667, 0.8333, 0.1852], ["N", 0.5, 0.0, 0.1852], ["N", 0.6667, 0.3333, 0.1852], ["N", 0.8333, 0.6667, 0.1852], ["N", 0.8333, 0.1667, 0.1852], ["Ga", 0.0, 0.5, 0.2281], ["Ga", 0.1667, 0.8333, 0.2281], ["Ga", 0.0, 0.0, 0.2281], ["Ga", 0.1667, 0.3333, 0.2281], ["Ga", 0.3333, 0.6667, 0.2281], ["Ga", 0.3333, 0.1667, 0.2281], ["Ga", 0.5, 0.5, 0.2281], ["Ga", 0.6667, 0.8333, 0.2281], ["Ga", 0.5, 0.0, 0.2281], ["Ga", 0.6667, 0.3333, 0.2281], ["Ga", 0.8333, 0.6667, 0.2281], ["Ga", 0.8333, 0.1667, 0.2281], ["N", 0.1667, 0.6667, 0.2422], ["N", 0.3333, 1.0, 0.2422], ["N", 0.1667, 0.1667, 0.2422], ["N", 0.3333, 0.5, 0.2422], ["N", 0.5, 0.8333, 0.2422], ["N", 0.5, 0.3333, 0.2422], ["N", 0.6667, 0.6667, 0.2422], ["N", 0.8333, 1.0, 0.2422], ["N", 0.6667, 0.1667, 0.2422], ["N", 0.8333, 0.5, 0.2422], ["N", 0.0, 0.8333, 0.2422], ["N", 1.0, 0.3333, 0.2422], ["H", 0.3333, 1.0, 0.2646], ["H", 0.1667, 0.1667, 0.2646], ["H", 0.3333, 0.5, 0.2646], ["H", 0.5, 0.8333, 0.2646], ["H", 0.6667, 0.6667, 0.2646], ["H", 0.6667, 0.1667, 0.2646], ["H", 0.8333, 0.5, 0.2646], ["H", 0.0, 0.8333, 0.2646], ["H", 1.0, 0.3333, 0.2646], ["O", 0.8972, 0.362, 0.9111], ["Sm", 0.9239, 0.3284, 0.7414], ["Sm", 0.9, 0.8677, 0.7391], ["O", 0.1381, 0.3315, 0.9618], ["Sm", 0.2813, 0.7564, 0.8095], ["O", 0.6142, 0.6948, 0.7619], ["Sm", 0.961, 0.1832, 0.9356], ["O", 0.3106, 0.1297, 0.7777], ["O", 0.0096, 0.4907, 0.6563], ["O", 0.7413, 0.5155, 0.9047], ["O", 0.7665, 0.6529, 0.844], ["O", 0.4287, 0.725, 0.7229], ["O", 0.3435, 0.6393, 0.9605], ["Sm", 0.8785, 0.5312, 0.683], ["Sm", 0.4314, 0.7284, 0.8714], ["O", 0.0537, 0.5298, 0.7138], ["O", 0.5196, 0.5366, 0.6562], ["O", 0.417, 0.357, 0.9014], ["Sm", 0.7976, 0.9153, 0.8711], ["O", 0.1364, 0.8043, 0.8401], ["O", 0.9546, 0.9817, 0.8318], ["Sm", 0.1832, 0.4778, 0.6849], ["O", 0.2925, 0.5971, 0.7758], ["Sm", 0.2278, 0.7042, 0.9344], ["O", 0.8811, 0.256, 0.7913], ["O", 0.1396, 0.3031, 0.6579], ["O", 0.7358, 0.832, 0.7084], ["O", 0.3024, 0.1119, 0.8392], ["O", 0.4963, 0.9392, 0.7763], ["Sm", 0.7032, 0.6946, 0.9353], ["O", 0.3592, 0.4528, 0.7171], ["O", 0.9003, 0.8326, 0.9], ["Sm", 0.2401, 0.2227, 0.8724], ["O", 0.5942, 0.6948, 0.8931], ["O", 0.0912, 0.2848, 0.8397], ["O", 0.2681, 0.57, 0.9014], ["O", 0.7554, 0.3595, 0.718], ["Sm", 0.4948, 0.2523, 0.9358], ["O", 0.2287, 0.8684, 0.7156], ["Sm", 0.9498, 0.6871, 0.869], ["O", 0.5505, 0.1562, 0.8976], ["O", 0.3259, 0.6551, 0.6574], ["Sm", 0.474, 0.3502, 0.6834], ["O", 0.5199, 0.0067, 0.7152], ["O", 0.9205, 0.5078, 0.7686], ["O", 0.0833, 0.2983, 0.7199], ["O", 0.7998, 0.1197, 0.7197], ["O", 0.9103, 0.4599, 0.854], ["O", 0.1892, 0.8384, 0.6568], ["Sm", 0.6305, 0.9266, 0.7399], ["O", 0.3367, 0.179, 0.6552], ["Sm", 0.5862, 0.5134, 0.8724], ["Sm", 0.2606, 0.4284, 0.8099], ["Sm", 0.6024, 0.9856, 0.9354], ["O", 0.105, 0.2023, 0.7864], ["Sm", 0.1331, 0.9589, 0.8075], ["O", 0.4974, 0.0654, 0.9611], ["O", 0.1853, 0.8431, 0.9606], ["O", 0.824, 0.1612, 0.6569], ["O", 0.39, 0.4197, 0.7738], ["O", 0.8636, 0.666, 0.9575], ["O", 0.1199, 0.2837, 0.9004], ["O", 0.5045, 0.0118, 0.6558], ["Sm", 0.746, 0.2312, 0.8761], ["O", 0.2067, 0.8455, 0.7781], ["O", 0.626, 0.8214, 0.8375], ["O", 0.0685, 0.0406, 0.7194], ["Sm", 0.2321, 0.2387, 0.7428], ["Sm", 0.6689, 0.1661, 0.6848], ["Sm", 0.1877, 0.0045, 0.6823], ["Sm", 0.461, 0.2756, 0.8087], ["Sm", 0.0831, 0.9253, 0.9338], ["O", 0.7908, 0.9821, 0.7863], ["O", 0.7876, 0.1438, 0.9619], ["Sm", 0.3156, 0.4449, 0.9343], ["O", 0.656, 0.8375, 0.9578], ["O", 0.6596, 0.4452, 0.7914], ["Sm", 0.7305, 0.5072, 0.7468], ["O", 0.6674, 0.35, 0.66], ["O", 0.5212, 0.5001, 0.9566], ["Ta", 0.4235, 0.5858, 0.7485], ["O", 0.9813, 0.0123, 0.9586], ["O", 0.7705, 0.057, 0.9013], ["O", 0.0315, 0.6537, 0.9099], ["O", 0.6244, 0.2185, 0.8293], ["Sm", 0.3589, 0.9981, 0.8731], ["O", 0.6544, 0.8219, 0.6543], ["O", 0.8238, 0.6803, 0.6571], ["Sm", 0.8197, 0.406, 0.8101], ["Sm", 0.6202, 0.0129, 0.8153], ["Ta", 0.9457, 0.1387, 0.8114], ["Sm", 0.7406, 0.7596, 0.8057], ["Sm", 0.3671, 0.8377, 0.6828], ["O", 0.2557, 0.5852, 0.84], ["Sm", 0.0894, 0.4383, 0.8745], ["O", 0.8129, 0.1177, 0.8438], ["O", 0.9317, 0.8116, 0.7822], ["O", 0.304, 0.1759, 0.9587], ["Ta", 0.8715, 0.4986, 0.934], ["O", 0.4305, 0.8951, 0.8413], ["O", 0.0163, 0.525, 0.9607], ["Sm", 0.9624, 0.1282, 0.6855], ["O", 0.9101, 0.6894, 0.7228], ["O", 0.2198, 0.0426, 0.8982], ["O", 0.4031, 0.8587, 0.9043], ["O", 0.711, 0.3715, 0.9583], ["Sm", 0.3741, 0.0152, 0.7473], ["O", 0.4091, 0.4051, 0.8393], ["O", 0.0093, 0.9945, 0.6577], ["Sm", 0.086, 0.6912, 0.7441], ["O", 0.6409, 0.5451, 0.706], ["O", 0.367, 0.1818, 0.7163], ["Ta", 0.6802, 0.6949, 0.6766]]}, "structure_after_r2scan": {"lattice_angstrom": [[9.567, 5.524, 0.0], [-9.567, 5.524, 0.0], [0.0, 0.0, 45.539]], "sites_fractional": [["Ga", 0.0042, 0.4969, 0.615], ["Ga", 0.1662, 0.8273, 0.6154], ["Ga", 0.0013, 0.9973, 0.6155], ["Ga", 0.1603, 0.3234, 0.6161], ["Ga", 0.3307, 0.6612, 0.6145], ["Ga", 0.3327, 0.1684, 0.6136], ["Ga", 0.4995, 0.5055, 0.6144], ["Ga", 0.6627, 0.8372, 0.6136], ["Ga", 0.497, 0.0034, 0.6143], ["Ga", 0.6678, 0.3378, 0.6164], ["Ga", 0.8321, 0.6712, 0.614], ["Ga", 0.8324, 0.1671, 0.6152], ["N", 0.1665, 0.6636, 0.6005], ["N", 0.3292, 0.9992, 0.6009], ["N", 0.1643, 0.1631, 0.6005], ["N", 0.3286, 0.493, 0.6015], ["N", 0.4953, 0.8341, 0.6011], ["N", 0.5029, 0.3387, 0.6018], ["N", 0.6665, 0.6706, 0.6007], ["N", 0.8339, 1.0, 0.6017], ["N", 0.6663, 0.1709, 0.6018], ["N", 0.8358, 0.5038, 0.6029], ["N", 0.0006, 0.8309, 0.6013], ["N", 0.9985, 0.3297, 0.6008], ["Ga", 0.1666, 0.6665, 0.5586], ["Ga", 0.3324, 0.9996, 0.5587], ["Ga", 0.1661, 0.1666, 0.5586], ["Ga", 0.332, 0.4984, 0.559], ["Ga", 0.4989, 0.8334, 0.5586], ["Ga", 0.5008, 0.3342, 0.559], ["Ga", 0.6667, 0.6671, 0.5583], ["Ga", 0.8341, 0.0005, 0.559], ["Ga", 0.6669, 0.1675, 0.5591], ["Ga", 0.8339, 0.5004, 0.5594], ["Ga", 0.0007, 0.8335, 0.5589], ["Ga", 0.0002, 0.3328, 0.5588], ["N", 0.0, 0.5, 0.545], ["N", 0.1667, 0.8333, 0.545], ["N", 0.0, 0.0, 0.545], ["N", 0.1667, 0.3333, 0.545], ["N", 0.3333, 0.6667, 0.545], ["N", 0.3333, 0.1667, 0.545], ["N", 0.5, 0.5, 0.545], ["N", 0.6667, 0.8333, 0.545], ["N", 0.5, 0.0, 0.545], ["N", 0.6667, 0.3333, 0.545], ["N", 0.8333, 0.6667, 0.545], ["N", 0.8333, 0.1667, 0.545], ["Ga", 0.0, 0.5, 0.5021], ["Ga", 0.1667, 0.8333, 0.5021], ["Ga", 0.0, 0.0, 0.5021], ["Ga", 0.1667, 0.3333, 0.5021], ["Ga", 0.3333, 0.6667, 0.5021], ["Ga", 0.3333, 0.1667, 0.5021], ["Ga", 0.5, 0.5, 0.5021], ["Ga", 0.6667, 0.8333, 0.5021], ["Ga", 0.5, 0.0, 0.5021], ["Ga", 0.6667, 0.3333, 0.5021], ["Ga", 0.8333, 0.6667, 0.5021], ["Ga", 0.8333, 0.1667, 0.5021], ["N", 0.1667, 0.6667, 0.488], ["N", 0.3333, 1.0, 0.488], ["N", 0.1667, 0.1667, 0.488], ["N", 0.3333, 0.5, 0.488], ["N", 0.5, 0.8333, 0.488], ["N", 0.5, 0.3333, 0.488], ["N", 0.6667, 0.6667, 0.488], ["N", 0.8333, 1.0, 0.488], ["N", 0.6667, 0.1667, 0.488], ["N", 0.8333, 0.5, 0.488], ["N", 0.0, 0.8333, 0.488], ["N", 1.0, 0.3333, 0.488], ["Ga", 0.1667, 0.6667, 0.445], ["Ga", 0.3333, 1.0, 0.445], ["Ga", 0.1667, 0.1667, 0.445], ["Ga", 0.3333, 0.5, 0.445], ["Ga", 0.5, 0.8333, 0.445], ["Ga", 0.5, 0.3333, 0.445], ["Ga", 0.6667, 0.6667, 0.445], ["Ga", 0.8333, 1.0, 0.445], ["Ga", 0.6667, 0.1667, 0.445], ["Ga", 0.8333, 0.5, 0.445], ["Ga", 0.0, 0.8333, 0.445], ["Ga", 1.0, 0.3333, 0.445], ["N", 0.0, 0.5, 0.431], ["N", 0.1667, 0.8333, 0.431], ["N", 0.0, 0.0, 0.431], ["N", 0.1667, 0.3333, 0.431], ["N", 0.3333, 0.6667, 0.431], ["N", 0.3333, 0.1667, 0.431], ["N", 0.5, 0.5, 0.431], ["N", 0.6667, 0.8333, 0.431], ["N", 0.5, 0.0, 0.431], ["N", 0.6667, 0.3333, 0.431], ["N", 0.8333, 0.6667, 0.431], ["N", 0.8333, 0.1667, 0.431], ["Ga", 0.0, 0.5, 0.388], ["Ga", 0.1667, 0.8333, 0.388], ["Ga", 0.0, 0.0, 0.388], ["Ga", 0.1667, 0.3333, 0.388], ["Ga", 0.3333, 0.6667, 0.388], ["Ga", 0.3333, 0.1667, 0.388], ["Ga", 0.5, 0.5, 0.388], ["Ga", 0.6667, 0.8333, 0.388], ["Ga", 0.5, 0.0, 0.388], ["Ga", 0.6667, 0.3333, 0.388], ["Ga", 0.8333, 0.6667, 0.388], ["Ga", 0.8333, 0.1667, 0.388], ["N", 0.1667, 0.6667, 0.3739], ["N", 0.3333, 1.0, 0.3739], ["N", 0.1667, 0.1667, 0.3739], ["N", 0.3333, 0.5, 0.3739], ["N", 0.5, 0.8333, 0.3739], ["N", 0.5, 0.3333, 0.3739], ["N", 0.6667, 0.6667, 0.3739], ["N", 0.8333, 1.0, 0.3739], ["N", 0.6667, 0.1667, 0.3739], ["N", 0.8333, 0.5, 0.3739], ["N", 0.0, 0.8333, 0.3739], ["N", 1.0, 0.3333, 0.3739], ["H", 0.3333, 1.0, 0.3515], ["H", 0.1667, 0.1667, 0.3515], ["H", 0.3333, 0.5, 0.3515], ["H", 0.5, 0.8333, 0.3515], ["H", 0.6667, 0.6667, 0.3515], ["H", 0.6667, 0.1667, 0.3515], ["H", 0.8333, 0.5, 0.3515], ["H", 0.0, 0.8333, 0.3515], ["H", 1.0, 0.3333, 0.3515], ["Ga", 0.0064, 0.5002, 0.003], ["Ga", 0.1722, 0.8328, 0.0026], ["Ga", 0.9947, 0.0001, 0.0014], ["Ga", 0.1633, 0.3308, 0.0022], ["Ga", 0.3408, 0.6619, 0.0011], ["Ga", 0.3245, 0.1625, 0.9984], ["Ga", 0.5058, 0.498, 0.9985], ["Ga", 0.6663, 0.8381, 0.0002], ["Ga", 0.4968, 0.0123, 0.0016], ["Ga", 0.6767, 0.3357, 0.0023], ["Ga", 0.8425, 0.6649, 0.0007], ["Ga", 0.8257, 0.1638, 0.0023], ["N", 0.1745, 0.6662, 0.0153], ["N", 0.3296, 0.0038, 0.0159], ["N", 0.1634, 0.1643, 0.015], ["N", 0.3385, 0.4944, 0.0147], ["N", 0.4996, 0.8396, 0.0136], ["N", 0.5014, 0.3291, 0.0124], ["N", 0.6717, 0.6683, 0.0124], ["N", 0.8304, 0.9992, 0.0157], ["N", 0.6657, 0.1689, 0.0169], ["N", 0.84, 0.5023, 0.016], ["N", 0.0029, 0.8346, 0.0142], ["N", 0.9965, 0.33, 0.0155], ["Ga", 0.1682, 0.6669, 0.0576], ["Ga", 0.3332, 0.0014, 0.0577], ["Ga", 0.1668, 0.1662, 0.0572], ["Ga", 0.3343, 0.4991, 0.0572], ["Ga", 0.5, 0.8347, 0.0567], ["Ga", 0.4993, 0.3321, 0.0561], ["Ga", 0.6672, 0.6667, 0.0562], ["Ga", 0.8329, 0.9998, 0.0577], ["Ga", 0.6665, 0.1669, 0.0584], ["Ga", 0.8341, 0.5004, 0.0581], ["Ga", 0.0003, 0.8337, 0.0571], ["Ga", 0.9993, 0.3325, 0.0578], ["N", 0.0, 0.5, 0.0711], ["N", 0.1667, 0.8333, 0.0711], ["N", 0.0, 0.0, 0.0711], ["N", 0.1667, 0.3333, 0.0711], ["N", 0.3333, 0.6667, 0.0711], ["N", 0.3333, 0.1667, 0.0711], ["N", 0.5, 0.5, 0.0711], ["N", 0.6667, 0.8333, 0.0711], ["N", 0.5, 0.0, 0.0711], ["N", 0.6667, 0.3333, 0.0711], ["N", 0.8333, 0.6667, 0.0711], ["N", 0.8333, 0.1667, 0.0711], ["Ga", 0.0, 0.5, 0.1141], ["Ga", 0.1667, 0.8333, 0.1141], ["Ga", 0.0, 0.0, 0.1141], ["Ga", 0.1667, 0.3333, 0.1141], ["Ga", 0.3333, 0.6667, 0.1141], ["Ga", 0.3333, 0.1667, 0.1141], ["Ga", 0.5, 0.5, 0.1141], ["Ga", 0.6667, 0.8333, 0.1141], ["Ga", 0.5, 0.0, 0.1141], ["Ga", 0.6667, 0.3333, 0.1141], ["Ga", 0.8333, 0.6667, 0.1141], ["Ga", 0.8333, 0.1667, 0.1141], ["N", 0.1667, 0.6667, 0.1281], ["N", 0.3333, 1.0, 0.1281], ["N", 0.1667, 0.1667, 0.1281], ["N", 0.3333, 0.5, 0.1281], ["N", 0.5, 0.8333, 0.1281], ["N", 0.5, 0.3333, 0.1281], ["N", 0.6667, 0.6667, 0.1281], ["N", 0.8333, 1.0, 0.1281], ["N", 0.6667, 0.1667, 0.1281], ["N", 0.8333, 0.5, 0.1281], ["N", 0.0, 0.8333, 0.1281], ["N", 1.0, 0.3333, 0.1281], ["Ga", 0.1667, 0.6667, 0.1711], ["Ga", 0.3333, 1.0, 0.1711], ["Ga", 0.1667, 0.1667, 0.1711], ["Ga", 0.3333, 0.5, 0.1711], ["Ga", 0.5, 0.8333, 0.1711], ["Ga", 0.5, 0.3333, 0.1711], ["Ga", 0.6667, 0.6667, 0.1711], ["Ga", 0.8333, 1.0, 0.1711], ["Ga", 0.6667, 0.1667, 0.1711], ["Ga", 0.8333, 0.5, 0.1711], ["Ga", 0.0, 0.8333, 0.1711], ["Ga", 1.0, 0.3333, 0.1711], ["N", 0.0, 0.5, 0.1852], ["N", 0.1667, 0.8333, 0.1852], ["N", 0.0, 0.0, 0.1852], ["N", 0.1667, 0.3333, 0.1852], ["N", 0.3333, 0.6667, 0.1852], ["N", 0.3333, 0.1667, 0.1852], ["N", 0.5, 0.5, 0.1852], ["N", 0.6667, 0.8333, 0.1852], ["N", 0.5, 0.0, 0.1852], ["N", 0.6667, 0.3333, 0.1852], ["N", 0.8333, 0.6667, 0.1852], ["N", 0.8333, 0.1667, 0.1852], ["Ga", 0.0, 0.5, 0.2281], ["Ga", 0.1667, 0.8333, 0.2281], ["Ga", 0.0, 0.0, 0.2281], ["Ga", 0.1667, 0.3333, 0.2281], ["Ga", 0.3333, 0.6667, 0.2281], ["Ga", 0.3333, 0.1667, 0.2281], ["Ga", 0.5, 0.5, 0.2281], ["Ga", 0.6667, 0.8333, 0.2281], ["Ga", 0.5, 0.0, 0.2281], ["Ga", 0.6667, 0.3333, 0.2281], ["Ga", 0.8333, 0.6667, 0.2281], ["Ga", 0.8333, 0.1667, 0.2281], ["N", 0.1667, 0.6667, 0.2422], ["N", 0.3333, 1.0, 0.2422], ["N", 0.1667, 0.1667, 0.2422], ["N", 0.3333, 0.5, 0.2422], ["N", 0.5, 0.8333, 0.2422], ["N", 0.5, 0.3333, 0.2422], ["N", 0.6667, 0.6667, 0.2422], ["N", 0.8333, 1.0, 0.2422], ["N", 0.6667, 0.1667, 0.2422], ["N", 0.8333, 0.5, 0.2422], ["N", 0.0, 0.8333, 0.2422], ["N", 1.0, 0.3333, 0.2422], ["H", 0.3333, 1.0, 0.2646], ["H", 0.1667, 0.1667, 0.2646], ["H", 0.3333, 0.5, 0.2646], ["H", 0.5, 0.8333, 0.2646], ["H", 0.6667, 0.6667, 0.2646], ["H", 0.6667, 0.1667, 0.2646], ["H", 0.8333, 0.5, 0.2646], ["H", 0.0, 0.8333, 0.2646], ["H", 1.0, 0.3333, 0.2646], ["O", 0.9139, 0.3591, 0.9137], ["Sm", 0.9241, 0.323, 0.7418], ["Sm", 0.9034, 0.8769, 0.7425], ["O", 0.1391, 0.3219, 0.9626], ["Sm", 0.3276, 0.7672, 0.8057], ["O", 0.6483, 0.7073, 0.7588], ["Sm", 0.9564, 0.1698, 0.9363], ["O", 0.3148, 0.1298, 0.7768], ["O", 0.0108, 0.4803, 0.6546], ["O", 0.7293, 0.4709, 0.9084], ["O", 0.8031, 0.6853, 0.85], ["O", 0.4633, 0.7184, 0.7154], ["O", 0.3545, 0.6322, 0.9618], ["Sm", 0.8896, 0.5405, 0.6812], ["Sm", 0.447, 0.7243, 0.8711], ["O", 0.0516, 0.5247, 0.7136], ["O", 0.5232, 0.5405, 0.655], ["O", 0.4188, 0.3403, 0.8998], ["Sm", 0.8166, 0.9149, 0.8708], ["O", 0.1781, 0.8108, 0.8389], ["O", 0.9919, 0.9989, 0.8326], ["Sm", 0.1824, 0.4663, 0.6836], ["O", 0.3421, 0.6049, 0.7697], ["Sm", 0.2296, 0.6929, 0.9358], ["O", 0.8812, 0.2477, 0.7934], ["O", 0.1317, 0.2877, 0.6557], ["O", 0.7688, 0.8598, 0.7039], ["O", 0.3304, 0.1174, 0.8371], ["O", 0.517, 0.9481, 0.7761], ["Sm", 0.7189, 0.705, 0.9373], ["O", 0.3503, 0.4356, 0.7131], ["O", 0.9064, 0.837, 0.9052], ["Sm", 0.2399, 0.2101, 0.8693], ["O", 0.6046, 0.682, 0.8935], ["O", 0.1208, 0.2922, 0.8374], ["O", 0.276, 0.5614, 0.9008], ["O", 0.7415, 0.3637, 0.7171], ["Sm", 0.5151, 0.2657, 0.9379], ["O", 0.2327, 0.8582, 0.714], ["Sm", 0.999, 0.7289, 0.8718], ["O", 0.5564, 0.1475, 0.9013], ["O", 0.326, 0.6406, 0.6541], ["Sm", 0.4858, 0.3521, 0.6821], ["O", 0.5215, 0.9925, 0.7129], ["O", 0.9142, 0.499, 0.7681], ["O", 0.0771, 0.2839, 0.7185], ["O", 0.7959, 0.1218, 0.7187], ["O", 0.9327, 0.4831, 0.8576], ["O", 0.1716, 0.8112, 0.6554], ["Sm", 0.6391, 0.9214, 0.7385], ["O", 0.3387, 0.185, 0.6533], ["Sm", 0.6082, 0.5033, 0.8724], ["Sm", 0.2931, 0.4361, 0.8056], ["Sm", 0.5933, 0.9796, 0.9363], ["O", 0.1205, 0.2253, 0.7835], ["Sm", 0.1531, 0.9549, 0.8072], ["O", 0.4951, 0.069, 0.9635], ["O", 0.1958, 0.8401, 0.9629], ["O", 0.8183, 0.1552, 0.655], ["O", 0.4419, 0.4238, 0.7677], ["O", 0.8667, 0.6512, 0.9598], ["O", 0.1197, 0.267, 0.9], ["O", 0.4891, 0.0154, 0.6542], ["Sm", 0.7562, 0.2357, 0.879], ["O", 0.2289, 0.8453, 0.7767], ["O", 0.6441, 0.8218, 0.8356], ["O", 0.0788, 0.032, 0.7184], ["Sm", 0.2371, 0.2344, 0.7402], ["Sm", 0.6663, 0.1682, 0.6834], ["Sm", 0.1937, 0.9976, 0.6797], ["Sm", 0.484, 0.2793, 0.8068], ["Sm", 0.1101, 0.9453, 0.9369], ["O", 0.8287, 0.9841, 0.7858], ["O", 0.7834, 0.1401, 0.9634], ["Sm", 0.3196, 0.4311, 0.934], ["O", 0.6547, 0.8369, 0.9598], ["O", 0.691, 0.4912, 0.7992], ["Sm", 0.7238, 0.5121, 0.7486], ["O", 0.6763, 0.3599, 0.6577], ["O", 0.5274, 0.4882, 0.9576], ["Ta", 0.4616, 0.5805, 0.7406], ["O", 0.969, 0.994, 0.9612], ["O", 0.7637, 0.0467, 0.9014], ["O", 0.0275, 0.6491, 0.9136], ["O", 0.6469, 0.2326, 0.8311], ["Sm", 0.3749, 0.9969, 0.872], ["O", 0.641, 0.8264, 0.654], ["O", 0.8132, 0.682, 0.6567], ["Sm", 0.8454, 0.4251, 0.8133], ["Sm", 0.6564, 0.0303, 0.8147], ["Ta", 0.9708, 0.1454, 0.8114], ["Sm", 0.7514, 0.736, 0.8062], ["Sm", 0.3701, 0.8248, 0.6802], ["O", 0.2762, 0.5853, 0.8372], ["Sm", 0.0993, 0.4315, 0.8727], ["O", 0.8484, 0.1305, 0.8456], ["O", 0.9509, 0.7882, 0.7819], ["O", 0.2967, 0.1653, 0.9576], ["Ta", 0.878, 0.4917, 0.9366], ["O", 0.4644, 0.9067, 0.8411], ["O", 0.0247, 0.5152, 0.9627], ["Sm", 0.9516, 0.1082, 0.6842], ["O", 0.8998, 0.6873, 0.7222], ["O", 0.1865, 0.9953, 0.8903], ["O", 0.4007, 0.8479, 0.9041], ["O", 0.7252, 0.3649, 0.9622], ["Sm", 0.3836, 0.0146, 0.7452], ["O", 0.4304, 0.4078, 0.8375], ["O", 0.0092, 0.9812, 0.6551], ["Sm", 0.0793, 0.6918, 0.7449], ["O", 0.6145, 0.5691, 0.7101], ["O", 0.3779, 0.1748, 0.7139], ["Ta", 0.6756, 0.7052, 0.6762]]}, "definitions": "The barrier for holes is the channel's valence edge less the insulator's, and that for electrons is the insulator's conduction edge less the channel's. By our own rule, the glass's valence edge passes over one filled level for every 20 anions, which in oxides usually puts it 0.2 to 0.7 eV under the highest, and with nitrogen can put it further. Its conduction edge passes over up to as many empty levels that are spread over fewer than ten atoms.", "run_times": ["r²SCAN and HSE06 on the channel's crystal in our DFT code (4 atoms): 11 s on 16 vCPUs (Intel Xeon).", "melt, quench and vibrations of the glass with PET-MAD, 6 runs (99 atoms): 918 to 1,088 s each on 4 vCPUs (Intel Xeon).", "r²SCAN relaxation of the glass in our DFT code, 6 runs (99 atoms): 231 to 822 s each on 16 vCPUs (AMD EPYC, Intel Xeon).", "levels of the glass in our DFT code, once with HSE06 and twice with dielectric-dependent PBE0, 6 runs (99 atoms): 225 to 542 s each on 16 vCPUs (AMD EPYC, Intel Xeon).", "melt and quench of the insulator on the channel with PET-MAD, 10 runs (281 atoms): 718 to 1,325 s each on 16 vCPUs (AMD EPYC, Intel Xeon).", "r²SCAN relaxation of the stack in our DFT code, 10 runs (371 atoms): 453 to 1,570 s each on 16 vCPUs (AMD EPYC, Intel Xeon)."]}